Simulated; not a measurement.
{"formula": "Ca2Ag3Zn4Al", "space_group": "P-4m2", "property": "optical response and colour of a metal", "method": {"name": "r²SCAN", "program": "dft", "known_error": "In our tests on 21 metals, its reflectance near 633 nm missed the measured one by 4 percentage points in the median, but by 19 to 28 in copper, TiN and AuAl₂, and in an earlier test by 38 in VN."}, "notes": ["The spectrum is that of independent particles, without local fields or spin–orbit coupling. The free electrons' damping isn't calculated, but taken as 0.1 eV. The transitions between bands are smeared by 0.1 eV, and their lifetimes, which would smooth peaks and dips, are left out.", "A reflectance is a flat surface's at normal incidence, and the colour is that of its mirror reflection in daylight. They and ε are means over polarisations. The film is free-standing and has that mean ε, and the sunlight is AM1.5G. The sphere is far smaller than the wavelength, and a value for a range is a mean over photon energy.", "r²SCAN puts the filled d bands of Ag too high, so any transitions from them begin too low, in a true metal by some tenths of an eV.", "The lowest plasmon is taken as the first energy at which ε₁ rises through zero with an ε₂ under 2, or under 5 if that zero is sharp. The strongest peak of energy loss can lie far higher. Over 8 eV ε₁ often grazes zero, so the plasmon can be many eV wide, and another zero could have counted. Its energy hasn't been tested against measurement."], "values": {"unscreened_plasma_energy_of_free_electrons_eV": 5.76, "least_unscreened_plasma_energy_over_polarisations_eV": 4.19, "polarisation_of_plasmon_and_onset": "across c", "lowest_plasmon_eV": 10.73, "interband_onset_eV": null, "reflectance_percent": {"450 nm": 72, "550 nm": 79, "633 nm": 83, "650 nm": 83}, "permittivity_at_633_nm": {"ε1": -19, "ε2": 9.0}, "interband_ε2": {"0.5 eV": 138, "0.75 eV": 55, "1 eV": 29, "1.25 eV": 23, "1.5 eV": 21, "2 eV": 7.9, "3 eV": 4.3, "5 eV": 3.9}, "plasmonic_quality_−ε1/ε2_at_633_nm": 2.1, "colour_CIELAB": {"L*": 91, "a*": 1, "b*": 7, "C*": 7}, "sunlight_absorbed_by_an_opaque_piece_percent": 20, "daylight_through_a_10_nm_film_percent": 39, "width_of_hyperbolic_range_eV": 0.0, "absorption_of_a_small_sphere_in_water_um2_per_um3": {"400 to 700 nm": 27, "700 to 1350 nm": 2.5}, "mean_interband_ε2_from_800_to_2500_nm": 43}, "structure": {"cell": {"a": 4.143, "c": 11.593}, "sites": [["Ca", "2g", 0, 0.5, 0.2442], ["Ag", "1a", 0, 0, 0], ["Ag", "2g", 0, 0.5, 0.6403], ["Zn", "1c", 0.5, 0.5, 0.5], ["Zn", "1d", 0, 0, 0.5], ["Zn", "2g", 0, 0.5, 0.8613], ["Al", "1b", 0.5, 0.5, 0]], "relaxed_in": "r²SCAN", "starting_structure": "a calculated one from the Alexandria database"}, "ground_state": {"method": "r²SCAN", "program": "dft", "energy_above_hull_meV_per_atom": 60, "magnetic_order": "none"}, "notes_on_the_results": {"notes": ["The free electrons' plasma energy is 5.76 eV (6.4 across c and 4.2 along c). The plasmon is given for light polarised across c, where the crystal conducts best. With the transitions between bands, the lowest plasmon lies at 10.73 eV, where that polarisation's ε₁ rises through zero and ε₂, with the free electrons' part, is 0.90.", "Up to 8 eV, the mean ε₂ of the transitions between bands has a local peak of 5.1 at 3.8 eV. For light polarised across c, the ε₂ of the transitions between bands is already over 1 at 0.3 eV, the lowest energy that is looked at, so no onset is given. A clear window, in which it stays under 1 just above the plasmon, is looked for only where the plasmon lies under 5 eV.", "At 633 nm, depending on the polarisation, it reflects 82% across c and 85% along c, a contrast of 3 points.", "The absorption of a small sphere of it in water has no strong, clear peak between 0.5 and 5 eV, but rises to 108 μm² per μm³ by 5 eV. The sphere's plasmon needs ε₁ near −3.5 and a small ε₂."]}, "run_times": {"this_property": ["r²SCAN single point with independent-particle optics (10 atoms, 288 k-points, 137 bands, k·p interpolation between the k-points): 2.3 min on 4 vCPUs (Intel Xeon)."]}}